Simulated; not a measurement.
{"formula": "Zn2SnO4", "space_group": "Imma", "property": "surface energy and band edges", "of": {"face": "(0 0 1)", "terminations": ["Zn, with 2 O at 0.81 Å beneath it as cut", "Sn2O4, with Zn at 1.22 Å beneath it as cut"]}, "method": {"name": "r²SCAN on a slab, with HSE06 for the band edges that are marked so", "program": "dft", "known_error": "In our tests on ten faces, ionisation energies were on average 0.4 eV off in HSE06 and 0.8 in r²SCAN, and up to 1.1 and 1.7 too low (MgO), and seven faces' affinities 0.3 and 0.4 eV off on average, and up to 0.9 and 1.2; the surface energy is untested."}, "notes": ["The band edges are the crystal's own, and leave out the face's states in the gap, which either side may hold.", "The cut breaks 10.7 Zn–O (2.02 to 2.16 Å) and 5.3 Sn–O (2.04 Å) bonds per nm², for the two new faces together.", "The slab's two sides differ, so its energy and stress are their means, and any pair of numbers is in the order of the terminations.", "The slab is bare and stoichiometric. A learned potential (PET-OMat) chose its cut and starting positions, from which r²SCAN relaxed it, with its middle held. A reconstruction may have been missed.", "The values leave out spin–orbit coupling.", "The remaining notes are on the crystal's structure and ground state.", "The gap of an oxide of Zn, Cd, In or tetravalent Sn in r²SCAN is often half the real one."], "caution": "The crystal's structure or ground state is in some doubt; see the notes after the results.", "values": {"mean_surface_energy_J_per_m2": 1.39, "ionisation_energy_eV": [5.86, 5.8], "electron_affinity_eV": [4.28, 4.22], "ionisation_energy_hse06_eV": [6.67, 6.64], "electron_affinity_hse06_eV": [3.85, 3.82], "filled_surface_states_above_valence_top_eV": 0.92, "empty_surface_states_below_conduction_bottom_eV": 0.15, "mean_tensile_surface_stress_averaged_over_directions_N_per_m": 0.8, "outer_atoms_move_out_from_slab_middle_A": [{"Zn": -0.61}, {"O": 0.04, "Sn": -0.13}]}, "measured": ["Measured on Zn2SnO4 (Fd-3m): electron affinity 4.1 eV.", "Measured on Zn2SnO4 (Fd-3m): electron affinity 4.33 eV.", "Measured on Zn2SnO4 (Fd-3m): ionisation energy 7.94 eV."], "structure": {"cell": {"a": 5.996, "b": 6.236, "c": 8.672}, "sites": [["Zn", "4c", 0.25, 0.25, 0.25], ["Zn", "4e", 0, 0.25, 0.641], ["Sn", "4a", 0, 0, 0], ["O", "8h", 0, 0.0168, 0.2348], ["O", "8i", 0.2332, 0.25, 0.0008]], "relaxed_in": "r²SCAN", "starting_structure": "a calculated one from the Materials Project", "slab": {"atoms": 70, "thickness_A": 21.7, "surface_cell": {"a": 6.0, "b": 6.24, "gamma": 90.0}}}, "ground_state": {"method": "r²SCAN", "program": "dft", "energy_above_hull_meV_per_atom": 19, "magnetic_order": "none"}, "notes_on_the_results": {"notes": ["The remaining notes are on the crystal's structure and ground state.", "Learned potentials relaxed some other structures of this formula and put them higher, and DFT didn't calculate them, so one may still be lower."]}, "run_times": {"this_property": ["The learned potential PET-OMat, first guess at the structure, which DFT may not use (14 atoms): 11 s on 4 vCPUs (AMD EPYC).", "The learned potential PET-OMat, screening and relaxations of candidate slabs, 3 runs (at most 128 atoms): from 2.0 min (1 face) to 8.6 min (12 faces) on 16 vCPUs, summing to 13 min.", "r²SCAN relaxation in a fixed cell (84 atoms, 4 k-points, cell with vacuum, 5 steps): 4 s on one H100 GPU.", "r²SCAN relaxation in a fixed cell, 4 runs (cell with vacuum): from 32 s (84 atoms, 6 k-points, 6 steps) to 81 s (140 atoms, 4 k-points, 4 steps) on 16 vCPUs (AMD EPYC), summing to 4.3 min.", "r²SCAN relaxation in a fixed cell (42 atoms, 9 k-points, cell with vacuum, 5 steps): 23 s on 4 vCPUs (AMD EPYC 9R45).", "r²SCAN single point, 10 runs: from 21 s (84 atoms, 4 k-points, cell with vacuum) to 1.9 min (70 atoms, 90 k-points, cell with vacuum) on 16 vCPUs, summing to 8.6 min.", "r²SCAN single point, 6 runs: from 14 s (14 atoms, 96 k-points) to 68 s (42 atoms, 25 k-points, cell with vacuum) on 4 vCPUs, summing to 3.1 min.", "r²SCAN single point with band energies, 3 runs (cell with vacuum): from 57 s (70 atoms, 25 k-points, bands at 22 k-points) to 4.0 min (140 atoms, 9 k-points, bands at 16 k-points) on 16 vCPUs (AMD EPYC), summing to 7.8 min.", "r²SCAN single point with band energies, 2 runs (14 atoms, bands at 1 k-point): 7 s (48 k-points) and 10 s (4×4×4 k-mesh) on 4 vCPUs (AMD EPYC).", "HSE06 single point (14 atoms, 4×4×4 k-mesh): 10 s on 16 vCPUs (AMD EPYC).", "HSE06 single point, 2 runs (84 atoms, 4 k-points, cell with vacuum): 25 to 35 min each on 32 vCPUs (AMD EPYC).", "HSE06 single point (42 atoms, 9 k-points, cell with vacuum): 4.3 min on 16 vCPUs (AMD EPYC).", "Together these used 42 vCPU-hours and 4 s of an H100.", "These runs were for 3 cuts of its faces together."]}}